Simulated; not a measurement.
{"formula": "TiAu2", "space_group": "I4/mmm", "property": "Raman spectrum", "method": {"name": "harmonic modes at Γ, from force constants by displacements in r²SCAN", "program": "The DFT code, with our own scripts for the modes and their symmetries", "known_error": "In our tests on 8 metals, half of 23 measured Raman lines were met within 2.1%, but three were 13 to 15% off."}, "notes": ["The lines' areas aren't calculated.", "Scattering by magnons is left out.", "The k-points can move a metal's low modes far: in our tests a denser mesh raised one by half in one metal, and made a large imaginary one real in another.", "Wavevectors q are in the reciprocal axes of the conventional cell.", "The values leave out spin–orbit coupling.", "The remaining notes are on the crystal's structure and ground state.", "r²SCAN can give a metal moments that are too large, or that the real one lacks, and can choose the wrong order."], "caution": "Some of these results are doubtful; see the notes after them.", "values": {"lines_allowed_by_symmetry": 2, "strongest_line_cm-1": null, "strongest_line_percent_of_area": null, "strongest_line_efficiency_1e-9_per_cm_per_sr": null, "total_efficiency_1e-9_per_cm_per_sr": null, "lines": [{"frequency_cm-1": 115, "symmetry": "Eg", "kinetic_energy_and_motion": "Au 100%"}, {"frequency_cm-1": 151, "symmetry": "A1g", "kinetic_energy_and_motion": "Au 100%"}], "optical_modes_by_where_symmetry_allows_them": {"Raman": "A1g + Eg", "infrared": "A2u + Eu"}}, "structure": {"cell": {"a": 3.434, "c": 8.585}, "sites": [["Ti", "2a", 0, 0, 0], ["Au", "4e", 0, 0, 0.3356]], "relaxed_in": "r²SCAN", "starting_structure": "a calculated one from the Materials Project"}, "ground_state": {"method": "r²SCAN", "program": "dft", "energy_above_hull_meV_per_atom": 0, "magnetic_order": "antiferromagnetic"}, "notes_on_the_results": {"notes": ["In r²SCAN the crystal has no gap, so any laser would be in resonance.", "Its harmonic spectrum, by frozen waves, has a mode of 29i cm⁻¹ at q = (1/2, 1/2, 0), so the crystal may distort at 0 K, and all of this is for the undistorted structure. r²SCAN can invent an imaginary mode in a magnetic metal: in our test it gave a stable ferromagnet (hcp Co) a large one, in two programs."]}, "run_times": {"this_property": ["r²SCAN finite-difference Γ-point phonons with their ground state (6 atoms, 784 k-points, spin-polarised): 92 s on 16 vCPUs (AMD EPYC)."]}}